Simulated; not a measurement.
{"formula": "Ti2CoPt2CuZn2", "space_group": "P-4m2", "property": "magnetic ground state among collinear orders", "method": {"name": "r²SCAN", "program": "dft", "known_error": "On metals of V to Ni other than oxides and halides in our tests, it told rightly whether a magnet has a net moment or is an antiferromagnet in 82 of 96, made strong magnets' net moments 14% too large on average, and gave moments to 13 of 22 that have no magnetic order. Its competing phases and elements may have used any of our builds. Put on one zero, their energies agreed within 0.13 meV per atom in nine of ten, but about one magnetic run in fifty ended in another state."}, "notes": ["The moments are spins alone, and a site's is that within a sphere whose radius is about 0.4 of its atom's shortest bond.", "A label such as Pt2 counts that element's sites, in the structure's order.", "The values with spin–orbit coupling rest on a further run, with no atom moved and the spins started along c. All the others leave it out.", "Plain r²SCAN's moments in the antiferromagnetic metals that we tested were about right where the measured ones are large, but 1 to 2 μB too high where those are about 2 μB or less. Plain r²SCAN also gives moments, small or large, to many metals that have no magnetic order."], "caution": "Some of these results are doubtful; see the notes after them.", "values": {"magnetic_order": "antiferromagnetic", "kind_of_order_is_decided_in_this_method": true, "net_moment_μB_per_formula_unit": 0.0, "site_moments_μB": {"Co": [1.67, -1.67], "Pt2": [0.06, -0.06]}, "with_spin_orbit": {"sizes_of_spin_moments_μB": {"Co": 1.67}}, "without_it_on_the_same_k_points": {"sizes_of_spin_moments_μB": {"Co": 1.67}}, "list_of_orders": [{"order": "the ground state's order (spins opposed in all of the Co–Co pairs at 4.28 Å and none at 6.10 Å)", "energy_meV_per_magnetic_atom": -21}, {"order": "parallel spins", "energy_meV_per_magnetic_atom": 0}, {"order": "spins opposed in all of the Co–Co pairs at 4.28 Å and all at 6.10 Å", "energy_meV_per_magnetic_atom": 36}, {"order": "spins opposed in none of the Co–Co pairs at 4.28 Å and all at 6.10 Å", "energy_meV_per_magnetic_atom": 58}]}, "structure": {"cell": {"a": 4.277, "c": 6.096}, "sites": [["Ti", "2g", 0, 0.5, 0.2447], ["Co", "1a", 0, 0, 0], ["Pt", "1b", 0.5, 0.5, 0], ["Pt", "1d", 0, 0, 0.5], ["Cu", "1c", 0.5, 0.5, 0.5], ["Zn", "2g", 0, 0.5, 0.7498]], "relaxed_in": "r²SCAN", "starting_structure": "a calculated one from the Open Quantum Materials Database"}, "ground_state": {"method": "r²SCAN", "program": "dft", "energy_above_hull_meV_per_atom": 0}, "notes_on_the_results": {"notes": ["By their coarse meshes of k-points, the list's energies can be several meV off.", "Spins are opposed in all of the Co–Co pairs at 4.28 Å and in none at 6.05 Å. The spins form alternating (110) layers, 3.0 Å apart.", "This is the lowest state found from seven collinear starts. The list's distances and energies, per Co, are from rougher runs with fewer k-points, on the structure relaxed from parallel spins. With the full k-points, and relaxed only where that promised a gain, this state lies 21 meV per Co below parallel spins. Relaxing this order promised next to no gain, so its structure is the one to which the parallel start relaxed. The list leaves out further states, from +86 up."]}}